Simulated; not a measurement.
{"formula": "ErNi2B2", "space_group": "C2/c", "property": "electric field gradients and quadrupole couplings", "method": {"name": "r²SCAN", "program": "our DFT code", "known_error": "In our tests on 74 crystals, 83 quadrupole couplings of various elements lay typically 10% from the measured ones, and within 25% four times in five, though small ones can be far off."}, "notes": ["The gradients are for atoms at rest. Vzz is the tensor's principal value of largest size. A coupling is the size of eQVzz/h, for the isotope's tabulated quadrupole moment Q (Stone, IAEA, INDC(NDS)-0833, 2021).", "The gradient at Ni is less sure than the known error says. In our repeats of gradients over 0.3 × 10²¹ V/m² that passed our other checks, our DFT code's and VASP's sizes differed by over a quarter at 17 of 48 sites of Ni and 12 of 44 of Ir, against 4% of all others.", "In our tests on five metals of lanthanides with 4f in the core, each relaxed in both codes, our DFT code's and VASP's gradients at atoms other than the lanthanide and Pt differed by up to a quarter, and small ones and their asymmetries by more.", "Any hyperfine field from the 4f moments of Er is left out.", "The remaining notes are on the crystal's structure and ground state.", "Er is calculated as trivalent, with its 4f electrons held in the core, so their moment and levels are left out. Its PAW file is pslibrary's, regenerated with an added f projector that was set by agreement with VASP."], "caution": "Some of these results are doubtful; see the notes after them.", "structure": {"cell": {"a": 8.325, "b": 5.186, "c": 6.808, "beta": 126.87}, "sites": [["Er", "4e", 0, 0.1195, 0.25], ["Ni", "8f", 0.1263, 0.405, 0.7003], ["B", "8f", 0.17, 0.3264, 0.0247]], "relaxed_in": "r²SCAN", "starting_structure": "a calculated one from the Materials Project"}, "values": {"sites": {"Er": {"Vzz_1e21_V_per_m2": null}, "Ni": {"Vzz_1e21_V_per_m2": -2.45, "asymmetry": 0.94, "isotope": "61Ni", "quadrupole_coupling_size_MHz": 9.59, "highest_NQR_line_MHz": 5.45}, "B": {"Vzz_1e21_V_per_m2": 0.85, "asymmetry": 0.58, "Vzz_axis": "at 82° to its shortest bond (to B)", "isotope": "11B", "quadrupole_coupling_size_MHz": 0.832, "highest_NQR_line_MHz": 0.439}}}, "ground_state": {"method": "r²SCAN", "program": "our DFT code", "energy_above_hull_meV_per_atom": 0, "magnetic_order_without_4f_moments": "none"}, "notes_on_the_results": {"notes": ["In 10²¹ V/m², Vzz comes out as +13.8 (asymmetry 0.05) at Er. That isn't given as a value, since the 4f electrons are frozen as a round shell, which leaves out their own gradient.", "By Löwdin's projections, B's p orbital along the axis of Vzz holds 0.90 electrons, and the two across it 0.97 each on average. These counts move charge from anions to cations, so they compare only between sites with like neighbours, and to about 0.03 electron. In our tests an imbalance of under 0.2 electron followed the gradient poorly.", "At Ni, a coarser mesh of k-points may change the gradient by up to a quarter, or by 0.04 × 10²¹ V/m² where it is small.", "Where the asymmetry is near 1, Vzz's sign and axis say little."]}, "run_times": {"this_property": ["Our DFT code, r²SCAN single point with electric field gradients, 2 runs (10 atoms): 17 s (1,536 k-points) and 34 s (3,468 k-points) on 16 vCPUs (AMD EPYC).", "Our DFT code, r²SCAN single point (10 atoms, 720 k-points): 16 s on 16 vCPUs (AMD EPYC).", "Together these used 18 vCPU-minutes."]}}